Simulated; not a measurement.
{"formula": "Cs2CaYbBi2", "space_group": "P-4m2", "property": "refractive index and optical absorption", "method": {"name": "r²SCAN with spin–orbit coupling, by independent particles, with the shift that would give HSE06's gap without the coupling, and without excitons, local fields or phonons", "program": "dft"}, "notes": ["Optical spectrum by independent particles, in the DFT code with r²SCAN and spin–orbit coupling, on the structure that r²SCAN+rVV10 relaxed, without excitons, local fields or phonons. Each transition is smeared by 0.1 eV, which limits how well an onset is placed.", "The remaining notes are on the crystal's structure and ground state.", "r²SCAN binds trivalent Yb too weakly, by about 0.6 eV for each Yb atom beyond its usual error, and divalent YbCl₂ by 0.4, in our tests against measurement.", "r²SCAN puts ytterbium's filled 4f states too high, so the real gap may be much wider than r²SCAN's.", "With spin–orbit coupling a gap in r²SCAN+rVV10 is usually too narrow, so it needn't be nearer the real one than the gap without."], "caution": "Some of these results are doubtful; see the notes after them.", "values": {"refractive_index_at_589_nm": null, "onset_of_direct_absorption_at_1_per_μm_eV": null}, "structure": {"cell": {"a": 5.446, "c": 8.91}, "sites": [["Cs", "2g", 0, 0.5, 0.365], ["Ca", "1a", 0, 0, 0], ["Yb", "1b", 0.5, 0.5, 0], ["Bi", "2g", 0, 0.5, 0.809]], "relaxed_in": "r²SCAN+rVV10", "starting_structure": "a calculated one from the Open Quantum Materials Database"}, "ground_state": {"method": "r²SCAN+rVV10", "program": "dft", "energy_above_hull_meV_per_atom": 1, "magnetic_order": "none"}, "notes_on_the_results": {"notes": ["Since the unshifted direct gap with the coupling is so narrow, none of the figures in these notes is given as a value.", "Every transition is moved up by 1.39 eV, which without the coupling would make the least direct gap 1.57 eV, as in HSE06. The coupling narrows r²SCAN's least direct gap by 0.17 eV, to 0.02 eV, which the shift makes 1.41 eV. It narrows r²SCAN's band gap by 0.14 eV, and the same change turns the 1.48 eV in HSE06 into 1.33 eV.", "Averaged over polarisations, absorption reaches 1 per μm (10⁴ cm⁻¹) at 1.41 eV, which is 0.07 eV above the band gap of 1.33 eV, and 10 per μm at 1.57 eV. At 589 nm (2.10 eV) it is 14 per μm.", "The polarisations' onsets lie close together: their spread, from where one reaches 1 per μm to where all do, is 0.02 eV.", "Up to 8 eV, the mean ε₂, smoothed by 0.1 eV, has peaks of 8.1 at 1.7 eV and 10 at 4.7 eV.", "With the ions held, the mean permittivity is 7.10 in the static limit, for a long-wave index of 2.66 and a birefringence of 0.052. At 589 nm the mean refractive index is 2.21 (2.19 across c and 2.25 along c), with a birefringence of 0.061. That photon's energy lies above the direct gap, so the index there is the real part of a complex one, and can change fast with the wavelength. The mean index rises by 0.2520 from 656 to 486 nm, for an Abbe number of 4.8, which doesn't count, since the crystal absorbs at or near those wavelengths.", "Sunlight (AM1.5G) offers 35.2 mA/cm² above the band gap of 1.33 eV, of which a film 500 nm thick on a mirror, with no reflection at its front, absorbs 32.1 by direct transitions. With only the radiative loss of a perfect absorber with that gap, the film's efficiency would be 30.5%.", "Without the coupling, by the same functional and shift, absorption would reach 1 per μm at 1.69 eV, which is 0.21 eV above its band gap of 1.48 eV; at 589 nm the absorption would be 6.8 per μm and the index 2.65; the film's efficiency would be 25.4%.", "The shift exceeds the unshifted direct gap with the coupling, so the strength of the absorption near the edge is uncertain. With the coupling the unshifted direct gap is under 0.15 eV. In this sum one k-point at so narrow a gap stands for its whole cell of the mesh, or is missed, so the absorption near the edge and the permittivity can be out several times over. r²SCAN misplaces the f levels of Yb, so the transitions from or to them are unreliable.", "The remaining notes are on the crystal's structure and ground state.", "Spin–orbit coupling takes the ground state's density of states at the Fermi level from 0.00 to 2.29 per eV per atom."], "on_the_method": {"known_error": "Our tests don't cover a spectrum that fails its checks."}}, "run_times": {"this_property": ["r²SCAN single point, 2 runs (6 atoms): 16 s (36 k-points) and 22 s (150 k-points) on 4 vCPUs (Intel Xeon).", "r²SCAN single point with band energies, 2 runs (6 atoms, 96 k-points): 20 s (bands at 10 k-points) and 39 s (bands at 67 k-points) on 4 vCPUs (Intel Xeon).", "HSE06 single point with band energies (6 atoms, 75 k-points, bands at 7 k-points): 2.6 min on 16 vCPUs (Intel Xeon).", "r²SCAN+SOC single point with band energies (6 atoms, 75 k-points, with a search for the band edges over many further k-points): 17 s on 16 vCPUs (Intel Xeon).", "r²SCAN+SOC ground state and band symmetries (6 atoms, 144 k-points): 98 s on 16 vCPUs (Intel Xeon).", "r²SCAN+SOC single point with independent-particle optics (6 atoms, 108 k-points, 6,912-point k-mesh for the optics, 108 empty bands): 23 min on 32 vCPUs (Intel Xeon).", "r²SCAN single point with independent-particle optics (6 atoms, 108 k-points, 6,912-point k-mesh for the optics, 95 bands): 2.1 min on 16 vCPUs (Intel Xeon).", "r²SCAN single point with independent-particle optics (6 atoms, 128 k-points, 95 bands, k·p interpolation between the k-points): 3.0 min on 4 vCPUs (Intel Xeon).", "Together these used 14 vCPU-hours."]}}